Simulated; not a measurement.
{"formula": "TlCm3O6", "space_group": "Cmc2_1", "property": "electric field gradients and quadrupole couplings", "method": {"name": "r²SCAN", "program": "dft", "known_error": "In our tests on 74 crystals, none a known magnet or with a U, 83 quadrupole couplings lay typically 10% from the measured ones, but small ones can be far off, and in four salts with nearly degenerate d orbitals Fe's Mössbauer splittings were mostly 1.6 to 3 times too large."}, "notes": ["The gradients are for atoms at rest. Vzz is the tensor's principal value of largest size. A coupling is the size of eQVzz/h, for the isotope's tabulated quadrupole moment Q (Stone, IAEA, INDC(NDS)-0833, 2021). A site's number counts its element's sites in the structure's order.", "Spin–orbit coupling is left out, which can move the gradients at and beside Tl and Cm. In our tests it moved some heavy elements' by next to nothing, and Bi's in Bi₂Se₃ by over half.", "We haven't compared a gradient at Tl with measurement, so the known error doesn't cover it.", "The gradients are those of the magnetic state, whose order, uneven filling of the orbitals or slight distortion can give a site a gradient or an asymmetry that the structure's symmetry forbids. Where it makes a site's atoms differ, the largest is given. An NQR line leaves out the hyperfine field of that order, which would split it.", "The remaining notes are on the crystal's structure and ground state.", "Nearly all the compounds of Cm from which the hull is built are copies of like elements' compounds, so a missing competing phase is likelier than usual.", "The ground state's band edges weren't searched for again with spin–orbit coupling, so its gap with that may be too wide. The ground state's two gaps alone don't show whether spin–orbit coupling has inverted the bands.", "With spin–orbit coupling a gap in r²SCAN is usually too narrow, unless the bands are inverted, so it needn't be nearer the real one than the gap without.", "r²SCAN can choose the wrong magnetic order, or give one to a crystal that really has none."], "caution": "Some of these results are doubtful; see the notes after them.", "values": {"sites": {"Tl": {"Vzz_1e21_V_per_m2": -24.8, "asymmetry": 0.38}, "Cm1": {"Vzz_1e21_V_per_m2": null}, "Cm2": {"Vzz_1e21_V_per_m2": null}, "O1": {"Vzz_1e21_V_per_m2": 8.49, "asymmetry": 0.15, "Vzz_axis": "towards a neighbouring Tl", "isotope": "17O", "quadrupole_coupling_size_MHz": 5.25, "highest_NQR_line_MHz": 1.57}, "O2": {"Vzz_1e21_V_per_m2": 12.5, "asymmetry": 0.04, "Vzz_axis": "towards a neighbouring Tl", "isotope": "17O", "quadrupole_coupling_size_MHz": 7.71, "highest_NQR_line_MHz": 2.31}, "O3": {"Vzz_1e21_V_per_m2": -0.54, "asymmetry": 0.2, "isotope": "17O", "quadrupole_coupling_size_MHz": 0.335, "highest_NQR_line_MHz": 0.1}, "O4": {"Vzz_1e21_V_per_m2": 7.55, "asymmetry": 0.15, "Vzz_axis": "towards a neighbouring Tl", "isotope": "17O", "quadrupole_coupling_size_MHz": 4.67, "highest_NQR_line_MHz": 1.39}}}, "structure": {"cell": {"a": 9.222, "b": 11.542, "c": 5.774}, "sites": [["Tl", "4a", 0, 0.1808, 0], ["Cm", "4a", 0, 0.3994, 0.4346], ["Cm", "8b", 0.1963, 0.1059, 0.4916], ["O", "4a", 0, 0.0226, 0.2058], ["O", "4a", 0, 0.2213, 0.6464], ["O", "8b", 0.16, 0.4818, 0.713], ["O", "8b", 0.1656, 0.2664, 0.2146]], "relaxed_in": "r²SCAN", "starting_structure": "a guess, made by putting other elements into another crystal's structure, with its cell estimated from like compounds, by learned potentials and a fit to DFT's volumes"}, "ground_state": {"method": "r²SCAN", "program": "dft", "energy_above_hull_meV_per_atom": 7, "magnetic_order": "antiferromagnetic"}, "notes_on_the_results": {"notes": ["In 10²¹ V/m², Vzz comes out as −5.76 (asymmetry 0.05) at Cm1 and −35.8 (asymmetry 0.96) at Cm2. That isn't given as a value, since the f shell may be partly filled, and this calculation can't be relied on for which of its orbitals are filled.", "By Löwdin's projections, O1's p orbital along the axis of Vzz holds 1.50 electrons, and the two across it 1.71 each on average; O2's p orbital along the axis of Vzz holds 1.44 electrons, and the two across it 1.73 each on average; O4's p orbital along the axis of Vzz holds 1.54 electrons, and the two across it 1.70 each on average. These counts move charge from anions to cations, so they compare only between sites with like neighbours, and to about 0.03 electron. In our tests such counts followed large changes of a gradient, but not always those of about 10%.", "Where the asymmetry is near 1, Vzz's sign and axis say little.", "The remaining notes are on the crystal's structure and ground state.", "At its size, the gap in r²SCAN is typically 20 to 40% too narrow, by our tests, and can be under half the real one."]}, "run_times": {"this_property": ["r²SCAN single point with electric field gradients (40 atoms, 64 k-points, spin-polarised): 2.2 min on 16 vCPUs (Intel Xeon).", "r²SCAN single point (40 atoms, 64 k-points, spin-polarised): 2.5 min on 16 vCPUs (Intel Xeon).", "Together these used 75 vCPU-minutes."]}}